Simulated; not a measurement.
{"formula": "Bi6ZnO7(PO4)2", "space_group": "C2", "property": "point defect", "of": {"defect": "Bi vacancy", "site": ["Bi", "4c", 0.0709, 1.0072, 0.924]}, "method": {"name": "HSE06 supercell at one k-point, with the atoms held where r²SCAN left them after a search in PBEsol, and corrected for its size", "program": "VASP 6.6.1, with our DFT code for the band gap and the permittivities, and pydefect 0.10.1 for the correction", "known_error": "This sort of defect wasn't checked systematically, but donors' levels deeper than 0.1 eV were 0.3 eV from measured ones on average, and anion vacancies' 0.5 eV."}, "notes": ["The remaining notes are on the crystal's structure and ground state.", "With spin–orbit coupling a gap in r²SCAN is usually too narrow, so it needn't be nearer the real one than the gap without."], "caution": "Some of these results are doubtful; see the notes after them.", "structure": {"cell": {"a": 15.232, "b": 5.456, "c": 17.123, "beta": 104.6}, "sites": [["Bi", "4c", 0.0219, 0, 0.4039], ["Bi", "4c", 0.0278, 0.543, 0.7444], ["Bi", "4c", 0.0709, 1.0072, 0.924], ["Bi", "4c", 0.0958, 0.5032, 0.0881], ["Bi", "4c", 0.1429, 0.0201, 0.244], ["Bi", "4c", 0.2083, 0.4855, 0.3904], ["Zn", "4c", 0.1893, 0.9761, 0.77], ["P", "4c", 0.1389, 0.4371, 0.5754], ["P", "4c", 0.2163, 0.4667, 0.8979], ["O", "2a", 0, 0.26, 0], ["O", "2a", 0, 0.7502, 0], ["O", "4c", 0.0229, 0.7373, 0.1612], ["O", "4c", 0.0327, 0.2333, 0.1595], ["O", "4c", 0.0516, 0.3837, 0.6044], ["O", "4c", 0.0688, 0.911, 0.7099], ["O", "4c", 0.0924, 0.7201, 0.3375], ["O", "4c", 0.0944, 0.2102, 0.3365], ["O", "4c", 0.1409, 0.2719, 0.5026], ["O", "4c", 0.1438, 0.7087, 0.5553], ["O", "4c", 0.1754, 0.6945, 0.8462], ["O", "4c", 0.176, 0.4502, 0.9706], ["O", "4c", 0.1808, 0.2386, 0.8438], ["O", "4c", 0.1795, -0.0239, 0.0835], ["O", "4c", 0.2063, 0.4034, 0.2646], ["O", "4c", 0.2222, 0.3598, 0.6449]], "relaxed_in": "r²SCAN", "starting_structure": "a calculated one from the Materials Project"}, "values": {"stable_charges": null, "transition_levels": null}, "ground_state": {"method": "r²SCAN", "program": "our DFT code", "energy_above_hull_meV_per_atom": 0, "magnetic_order": "none"}, "notes_on_the_results": {"notes": ["Charges from +3 to −3 were calculated, in a supercell of 144 atoms whose images lie 11.2 Å apart. There, at one mean-value k-point, away from Γ, VASP relaxed 47 defect structures with PBEsol, and then, with r²SCAN, the best at each charge that the defect held. A relaxation stops, often at its first step in the second functional, once it is predicted to gain under 4 meV more in the first or 8 meV in the second, and that gain is counted. One that runs out of steps may have up to 50 meV left. The size correction (after Kumagai and Oba) uses a static permittivity of 20 to 38 by axis. Of three sites it is on the one that is lowest at a charge of −3, by 0.06 and 0.06 eV in PBEsol. Its other charges were started only there, and on another site its levels may differ. Of the six sites that Bi has, only three were calculated.", "VASP then ran HSE06 on eight of the defect's structures and on the perfect cell, with the atoms held. Those are the states that were stable in r²SCAN or might become so, and the hybrid hasn't tested any other charge. The valence-band top is the perfect cell's highest level, moved by r²SCAN's step from its k-point to the true top, and the gap of 4.1 eV is HSE06's by our DFT code. These values leave out spin–orbit coupling, which narrows the ground state's gap by 0.39 eV.", "Its levels in HSE06 aren't settled, since not every run finished soundly.", "Counting from the valence-band top, the study from r²SCAN's energies, in the same gap, has (+2/+1) at 0.45 eV; (+1/−3) at 1.34 eV.", "These further numbers aren't settled. By HSE06's own states, at +2, +1, 0, −1, −2 and −3, (+2/+1) lies 0.44 eV above the valence-band top, the metastable (−2/−3) lies 0.88 eV above the valence-band top and (+1/−3) lies 1.42 eV above the valence-band top.", "The remaining notes are on the crystal's structure and ground state.", "The ground state's band edges weren't searched for again with spin–orbit coupling, so its gap with that may be too wide.", "Without spin–orbit coupling, a wide gap in r²SCAN of an oxide of Bi is typically within about 10% of the measured edge of absorption."]}, "run_times": {"this_property": ["Our DFT code, r²SCAN single point, 2 runs (48 atoms): 20 s (25 k-points) and 49 s (80 k-points) on 16 vCPUs (AMD EPYC).", "Our DFT code, HSE06 single point with band energies (48 atoms, 12 k-points, bands at 5 k-points): 7.1 min on 32 vCPUs (AMD EPYC).", "Our DFT code, r²SCAN single point with band energies (48 atoms, 36 k-points, bands at 4 k-points): 28 s on 16 vCPUs (AMD EPYC).", "Our DFT code, r²SCAN DFPT Γ-point phonons, permittivity and Born charges with their ground state (48 atoms, 25 k-points, further k-points of its own for the field's response): 9.5 min on 16 vCPUs (AMD EPYC).", "pydefect, finite-size charge corrections, 69 runs: 2 to 17 s each on 4 vCPUs, summing to 4.3 min.", "Its runs, timed or not, include those on the perfect crystal, and the semilocal search for the defect's structures."]}}